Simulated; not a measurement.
{"formula": "Ca2H3I", "space_group": "P-3m1", "property": "relaxed structure and formation energy", "method": {"name": "r²SCAN", "program": "dft", "known_error": "On compounds other than oxides and halides in our tests, it missed measured formation enthalpies by 0.06 eV per atom and volumes by 1.6% on average. Its competing phases and elements may have used any of our builds. Put on one zero, their energies agreed within 0.13 meV per atom in nine of ten, but about one magnetic run in fifty ended in another state."}, "notes": ["A learned potential took the relaxation's first steps, and DFT finished it. No distortion of lower symmetry was looked for, except any that an order of spins or orbitals brings, so the crystal may be unstable against one.", "The values with spin–orbit coupling rest on a further run, with no atom moved. All the others leave it out.", "The hull is built from a list of measured and predicted phases of these elements, in the same method. Most of those were relaxed by a learned potential and then loosely by DFT, which in a few left the potential's cell as it was.", "The formation energy leaves out zero-point energy, which matters with so much hydrogen.", "A label such as H1 counts that element's sites, in the structure's order.", "The formation energy is relative to fcc Ca, H₂ molecules and solid I₂.", "Our list of phases has no other structure of this formula, so none was compared.", "The gap in r²SCAN is typically 20 to 30% too narrow, by our tests."], "structure": {"cell": {"a": 3.992, "c": 7.266}, "sites": [["Ca", "2d", "1/3", "2/3", 0.1724], ["H", "1a", 0, 0, 0], ["H", "2d", "1/3", "2/3", 0.8593], ["I", "1b", 0, 0, 0.5]], "relaxed_in": "r²SCAN", "before_relaxation": {"source": "a calculated one, made by putting other elements into a structure from the Materials Project or the Crystallography Open Database and relaxing it with the learned potential PET-OMat", "space_group": "P-3m1", "cell": {"a": 3.999, "c": 7.289}, "sites": [["Ca", "2d", "1/3", "2/3", 0.1731], ["H", "1a", 0, 0, 0], ["H", "2d", "1/3", "2/3", 0.8622], ["I", "1b", 0, 0, 0.5]]}}, "values": {"formation_energy_eV_per_atom": -0.948, "energy_above_hull_meV_per_atom": 33, "cohesive_energy_eV_per_atom": 3.02, "band_gap_eV": 1.97, "gap_is_direct": false, "least_direct_gap_eV": 2.57, "density_g_per_cm3": 3.48, "volume_Å3_per_atom": 16.71, "magnetic_order": "none", "formation_energy_with_spin_orbit_eV_per_atom": -0.943, "band_gap_with_spin_orbit_eV": 1.97, "least_direct_gap_with_spin_orbit_eV": 2.56, "dimensions_of_bonding": 3, "is_polar": false, "nearest_neighbours_Å": {"Ca–H": 2.27, "H–H": 2.52, "Ca–I": 3.31}, "neighbours": {"Ca": "7 H (1 at 2.27, 3 at 2.32 and 3 at 2.62 Å) and 3 I at 3.31 Å", "H1": "6 H at 2.52 Å and 6 Ca at 2.62 Å", "H2": "4 Ca (1 at 2.27 and 3 at 2.32 Å)", "I": "6 Ca at 3.31 Å"}, "shortest_distances_of_other_pairs_Å": {"Ca–Ca": 3.4}, "lowest_mixture_of_other_formulas": [{"formula": "CaH2", "space_group": "Pnma", "share_of_atoms": 0.5, "formation_energy_eV_per_atom": -0.673, "structure_is_from": "the Materials Project"}, {"formula": "CaHI", "space_group": "P4/nmm", "share_of_atoms": 0.5, "formation_energy_eV_per_atom": -1.29, "structure_is_from": "the Materials Project"}], "energy_above_that_mixture_meV_per_atom": 33}, "notes_on_the_results": {"notes": ["Through its 7 H and 3 I, Ca shares faces with 9 Ca, edges with 3 Ca, and corners with 6 Ca.", "The relaxed crystal is itself among the listed phases, one built by analogy.", "No moments survive from a start with parallel spins.", "The band gap is indirect, from A to a point near k = (0.38, 0.25, 0). The least direct gap lies at A. Here k is in the reciprocal axes of the conventional cell."]}, "run_times": {"relaxation_and_ground_state": ["The learned potential PET-MAD, first guess at the structure, which DFT may not use (6 atoms): 13 s on 4 vCPUs (AMD EPYC).", "r²SCAN single point, 2 runs (6 atoms): 4 s (75 k-points) and 9 s (144 k-points, spin-polarised) on 4 vCPUs (Intel Xeon).", "r²SCAN relaxation, 2 runs (6 atoms): 9 s (450 k-points, 4 steps) and 12 s (144 k-points, 7 steps) on 4 vCPUs (Intel Xeon).", "r²SCAN single point with band energies, 3 runs (6 atoms, 144 k-points): from 5 s (bands at 25 k-points) to 8 s (bands at 70 k-points) on 4 vCPUs (Intel Xeon), summing to 19 s.", "r²SCAN+SOC single point with band energies (6 atoms, 75 k-points, bands at 10 k-points): 6 s on 4 vCPUs (Intel Xeon).", "Together these used 4.8 vCPU-minutes."]}}